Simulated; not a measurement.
{"formula": "C2H8Cl2MnN4O2", "space_group": "Iba2", "property": "refractive index and optical absorption", "method": {"name": "r²SCAN+rVV10 by independent particles, moved to HSE06's gap, without excitons, local fields, phonons or spin–orbit coupling", "program": "dft", "known_error": "We have no test on magnets, and in our tests on 54 other crystals with direct gaps over 1.2 eV, it missed the refractive index measured below the gap by 3% on average."}, "notes": ["In a magnet one shift for all transitions is crude, and those within an ion's own shell, which colour many such crystals, are missing. Local fields would lower the index and the absorption most for light polarised perpendicular to its chains.", "The onsets share the error of HSE06's gap. We have no test on such salts of divalent manganese, and in our tests on ten ionic halides without moments, to which it gave 4 to 6 eV, HSE06 was 1.1 to 2.6 eV narrower than the measured band gap.", "Coordinates of k are in the reciprocal axes of the conventional cell.", "The remaining notes are on the crystal's structure and ground state.", "Without a U, the gap in r²SCAN+rVV10 of a compound with moments on an open d shell can be several times too narrow.", "r²SCAN+rVV10 can choose the wrong magnetic order, or give one to a crystal that really has none."], "caution": "Some of these results are doubtful; see the notes after them.", "structure": {"cell": {"a": 8.901, "b": 12.64, "c": 7.122}, "sites": [["Mn", "4a", 0, 0, 0.0004], ["C", "8c", 0.0717, 0.2411, 0.0105], ["O", "8c", 0.0207, 0.165, 0.5097], ["N", "8c", 0.0352, 0.3323, 0.0955], ["N", "8c", 0.2034, 0.2344, 0.9213], ["H", "8c", 0.0645, 0.3377, 0.6622], ["H", "8c", 0.1064, 0.3947, 0.0983], ["H", "8c", 0.2294, 0.1629, 0.866], ["H", "8c", 0.2117, 0.2133, 0.4453], ["Cl", "8c", 0.2076, 0.0108, 0.2486]], "relaxed_in": "r²SCAN+rVV10", "starting_structure": "a measured one from the Crystallography Open Database"}, "values": {"refractive_index_at_long_wavelengths": 1.63, "electronic_permittivity": 2.65, "refractive_index_at_589_nm": 1.64, "refractive_index_at_589_nm_by_polarisation": {"along a": 1.67, "along b": 1.65, "along c": 1.6}, "birefringence_at_long_wavelengths": 0.071, "birefringence_at_589_nm": 0.073, "abbe_number": 59, "onset_of_direct_absorption_at_1_per_μm_eV": 5.73, "onset_above_band_gap_eV": 0.06, "onset_of_direct_absorption_at_10_per_μm_eV": 7.37, "direct_absorption_at_589_nm_per_μm": 0, "efficiency_of_an_ideal_solar_cell_0.5_μm_thick_by_direct_absorption_percent": 0.0}, "ground_state": {"method": "r²SCAN+rVV10", "program": "dft", "energy_above_hull_meV_per_atom": 25, "magnetic_order": "antiferromagnetic"}, "notes_on_the_results": {"notes": ["Every transition is moved up by 2.14 eV, which makes the least direct gap 5.72 eV, as in HSE06. The band gap in HSE06 is 5.66 eV, and without phonons nothing is absorbed between the two.", "The transition across r²SCAN+rVV10's least direct gap, at the zone-boundary point k = (0, 0.5, 0.5), is weak: its Kane energy 2|p|²/m is 0.02 eV, as a mean over polarisations (0.01 along a, 0.01 along b and 0.04 along c). The first transition at that point whose mean Kane energy is 1 eV or more lies 2.94 eV higher.", "Some polarisation reaches 1 per μm at 5.72 eV, but from 6.42 to 6.68 eV none does, and only at 6.88 eV do they all. By axis, it is first reached at 6.05 eV along a, 6.88 eV along b and 5.72 eV along c. In between, the strongest absorption falls back to 0.26 per μm, at 6.45 eV.", "Up to 13 eV, the mean ε₂, smoothed, has a peak of 4.3 at 9.1 eV.", "A weaker band lies below the main absorption, and the onset at 1 per μm may be either's.", "The remaining notes are on the crystal's structure and ground state.", "Its volume ends 5% smaller than in the measured structure from which it began. The calculation leaves out thermal and zero-point expansion."]}, "run_times": {"this_property": ["HSE06 single point with band energies (38 atoms, 16 k-points, bands at 4 k-points, spin-polarised): 97 s on 16 vCPUs (AMD EPYC).", "r²SCAN+rVV10 single point with independent-particle optics, 2 runs (38 atoms, 128 k-points, spin-polarised): 1.7 min (1 k-point for the optics, 69 empty bands) and 15 min (105 empty bands) on 16 vCPUs (AMD EPYC).", "Together these used 4.9 vCPU-hours."]}}